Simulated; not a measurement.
{"title": "Selective deposition: MoO₂Cl₂ [dichlorodioxomolybdenum] on a layer of the inhibitor SiMe₃(NHSiMe₃) [hexamethyldisilazane] on amorphous Al₂O₃ with 7.2 OH per nm²", "layer": {"each_molecule_binds_by": "SiMe₃(NHSiMe₃) + H* → SiC₃H₉* + SiC₃H₁₁N", "molecules_in_the_full_cell": 3, "molecules_per_nm2": 2.7, "note": "The layer is taken as given here, whether or not it would form and last at a process's temperature."}, "notation": "A star marks what is bound to the surface, and an inhibitor's group is written as its formula in square brackets.", "series": [{"series": "Selective deposition: MoO₂Cl₂ [dichlorodioxomolybdenum] on a layer of SiMe₃(NHSiMe₃) [hexamethyldisilazane] on each surface", "what_changes": "the surface"}, {"series": "Selective deposition: each precursor on a layer of SiMe₃(NHSiMe₃) [hexamethyldisilazane] on amorphous Al₂O₃ with 7.2 OH per nm²", "what_changes": "the precursor"}, {"series": "Selective deposition: MoO₂Cl₂ [dichlorodioxomolybdenum] on a layer of each inhibitor on amorphous Al₂O₃ with 7.2 OH per nm²", "what_changes": "the inhibitor"}], "method": {"slab": "The slab was cut from a glass that the learned potential PET-MAD-S 1.6 quenched from the melt, and that r²SCAN+rVV10 relaxed to zero stress. Its lower part is held, and carries three split water molecules. That potential placed the water, and annealed the slab, and r²SCAN+rVV10 then chose among several forms. Learned potentials proposed the layer's packing. For this record DFT relaxed all but the 52 held atoms of the slab's 147 (Al₃₆Si₃C₉H₃₈O₆₁), in a periodic cell of 10.36 by 10.70 Å at 90° (1.11 nm²) that is 27.5 Å high. Those atoms and that height are the full layer's.", "dft": "Plane-wave PAW DFT in our DFT code, with a cutoff of 540 eV (around which the plane waves fade out), the Γ point alone, Gaussian smearing of 0.01 eV and a dipole correction. Each gas is one molecule in a box, at the same cutoff. Structures were converged on r²SCAN+rVV10's own forces, to 0.05 eV/Å, or at worst 0.1, unless a doubt says otherwise, by our optimiser, in which a learned potential only chooses the next point. Each energy is then a single point with a search for lower electronic states, magnetic ones included. The values in HSE06-D3(BJ), optB88-vdW, rev-vdW-DF2 and ωB97M-V are such single points on r²SCAN+rVV10's structures, and not those methods' own minima or saddles. VASP 6.6.1 repeated r²SCAN+rVV10's single points, with its own PAW datasets and a cutoff of 600 eV.", "search": "The structures were proposed by the potential PET-MAD (PET-MAD-S 1.6, learned from r²SCAN without spin), with D3(BJ) added. For binding, the whole precursor was dropped on the layer from up to 32 starts, and the lowest were briefly annealed with the layer. A reaction's own start counts as bound too, unless the potential's way in to it has a hump that would hinder it. A lower start behind such a hump is noted, or listed as a reaction if it binds by over 1.8 eV. Each search's energies count from the lowest, in DFT, of a few forms of the layer alone, among them any lower one that it had itself made. These reactions were searched, unless a note says otherwise: up to three sorts with the face itself, at the roomiest places that the layer leaves, and the likeliest of a few sorts of attack on the inhibitor. For each, the precursor was lowered into the layer from up to 32 starts, held with its bonds half made, and annealed. The lowest structures were climbed to saddles, or scanned along those bonds. Where the top was low, the precursor was also drawn back out by stages, to look for a higher point on its way in. DFT then converged the best path's top and its products, but didn't follow the path between them. A saddle has a negative curvature in DFT along the reacting bonds, and may have soft unstable motions besides. Where none was reached, the top is a structure that springs held, without the springs' energy, which can lie above or below the true saddle. Where the way in has a top too, the values are for the one whose free energy at 500 K is estimated to be higher, and each rate takes whichever is higher by its own method and temperature. A second learned potential also annealed some of the best structures, and its structure is used where DFT found that clearly lower. A lower pose or path, or another reaction altogether, may exist.", "states": "All of these are r²SCAN+rVV10's, unless a key names another method. An atom's number is its place in the cell, and a bonded neighbour is any atom within about 1.3 times the sum of the covalent radii, which at a saddle can be a mere contact. Energies count from the surface before the step, with any arriving gas far away. A slab's gap and edges are those of the whole thin slab at its k-points, surface states and underside included, so they aren't the material's own. The dipole is the whole cell's, and is positive where its positive end is on top. The room above a site is the mean distance to the inhibitors' nearest heavy atom from points 1.5, 3 and 4.5 Å above it, each counted up to 6 Å. Positions are those of the precursor and the atoms that hold it, with the vacuum along +z.", "rates": "Rates are by transition-state theory, from each named method's energies on r²SCAN+rVV10's structures, with a value for each temperature. The spread is the range of the methods' logarithms. rev-vdW-DF2 and optB88-vdW are close kin, so their agreement shows little. Gases are ideal, with their translation, rigid rotation, symmetry number and spin. Calculated vibrations are r²SCAN+rVV10's harmonic ones, of the whole molecule and of the surface's light atoms that it engages. A small imaginary one counts as real, and any under 50 cm⁻¹ is raised to that. Estimated vibrations come from a rule of ours, which turns a gas's rigid motions into soft vibrations and is fitted to calculated ones, so their prefactors are only typical ones. On 919 calculated states, most of them outside that fit, it misses the free energy's thermal part by 12% on average (about 13-fold in a rate at 280 °C), and by far more with bulky ligands, so it's shifted to match a like calculated state where there is one. Every site is taken to cover 0.2 nm², to match the calculated one, to ignore its neighbours and to trap each molecule that strikes it while it's empty. Desorption follows from that by detailed balance. “At once” marks a constant over kT/h, about 10¹³ s⁻¹, where this theory fails and no spread is given. A reaction's rate is how fast an unreacted site is converted for good, if that were its only reaction. A product can fall back until its by-product leaves, or until a further step uses it up, which is assumed to take a second. Only the time that a site spends unreacted is counted, so a rate can exceed that step's. The rate includes the wait for a molecule, so it can't exceed the collisions, and methods that all reach that limit may still differ on the barrier. Tunnelling, other conformers and a weakly bound molecule's free gliding are left out, so the spread isn't the whole error. These are single steps on an ideal face, and not rates of growth."}, "known_errors": ["This method's transition states missed our check against measurements: r²SCAN+rVV10 put 18 of 19, mostly of small molecules on silicon and metals, lower against the gas than experiments do, and was off by 0.38 eV on average (76% of their mean size, or 3.7 decades in a rate at 250 °C), and rev-vdW-DF2 by 0.30 eV (59%). A second check judged r²SCAN+rVV10's mean errors by pass marks that we fixed beforehand. Its measurements are mostly of small molecules, and its desorptions mostly of weakly bound ones, near 200 K. The 55 free-energy barriers to desorption from metals were 22% off, mostly too high, which passes, but is no better than guessing one value for all (rev-vdW-DF2 was 30% off, mostly too low, and misses). Without Au and Ag r²SCAN+rVV10's error is 32%, which would miss. The 31 on bare oxides and graphite were 18% off, which passes (rev-vdW-DF2 was 29% off, and misses). The 20 prefactors of desorption were 1.5 decades off, mostly too high, which only just passes, but is no better than guessing one value for all. The 16 free-energy barriers to a first reaction on metals were 26% off, mostly too low, which misses (rev-vdW-DF2 was 26% off, mostly too low, and misses). The 14 free-energy barriers to a layer's decomposition on metals were 51% off, mostly too high, which misses, and is no better than guessing one value for all (rev-vdW-DF2 was 50% off, and misses). The worst was four times too high, in a perfect layer that left its fragments no free site, and 3 more layers gave no value. The 10 chances that a precursor reacts at a collision were 4.2 decades off, too high in 8, which misses, and is no better than guessing one value for all (rev-vdW-DF2 was 4.0 decades off, too high in 8, and misses). About half of those references are our estimates from the dose that saturates a face, whereas the calculation is for its best site. The 12 chances that H₂ or CH₄ reacts at a collision with a metal were 1.6 decades off, too high in 12, which passes (rev-vdW-DF2 was 1.0 decades off, too high in 10, and passes). The 43 full layers' densities were 27% off, which misses. On metals the outcome was right for 42 of 43 molecules that react on heating, and 18 of 27 that leave whole, which misses. Another 5 of its slowest cases hadn't ended. No rate was checked for a precursor of Mo, Ru or Hf, on a native oxide, or for any precursor on a layer.", "The layer is one packing in a small periodic cell, on an ideal slab, and a missing molecule repeats in every cell. A real layer has a range of gaps, and boundaries and dirt, and can spread aside to make room. A co-reactant can also change it, as by hydrolysing a silane's remaining ligands. So these numbers don't say whether a real film grows. No barrier in a layer has been checked against a measurement.", "Forty cases on layers were searched again, from another seed and with twice the effort. In r²SCAN+rVV10, 76 bound states moved by 0.06 eV on average (5% of the binding), and three were lower by 0.2 to 0.9 eV. 126 reactions' tops moved by 0.15 eV (13% of their mean distance from the gas's level): 12 were lower by 0.2 to 1.3 eV, and 14 higher by 0.2 to 1.0. So the fastest rate at 250 °C moved over a hundredfold on 17 of 75 faces. Both searches share their potentials and their rules for sites, and can miss the same path.", "Outside the rates, energies are electronic ones, extrapolated to no smearing, with no zero-point, thermal or entropy terms and no spin–orbit coupling. They hold for this slab and coverage, and the slab's size wasn't varied for this case.", "These are calculated steps on ideal slabs, and no forecast of whether or where a film grows, even where the methods agree. A rule that we built on such steps called 22 of 50 published cases of selective deposition rightly (44%), where always saying “no selectivity” gets 25.", "The Al₂O₃ slab isn't in its lowest form. The values here count from the slab as it was prepared, unless they say otherwise."], "doubts": ["This is one patch of 1.1 nm² of one glass, whose sites differ from each other and from other patches'."], "on_the_full_layer": {"the_layer_alone": {"room_above_the_roomiest_site_Å": 3.1, "gap_eV": {"r²SCAN+rVV10": 4.23, "HSE06-D3(BJ)": 5.13}, "band_edges_from_the_vacuum_eV": {"r²SCAN+rVV10": {"highest_filled": -6.38, "lowest_empty": -2.15}, "HSE06-D3(BJ)": {"highest_filled": -7.06, "lowest_empty": -1.93}}, "dipole_e_Å": -0.27}, "binding": {"value": {"quantity": "adsorption energy of the whole precursor, which is negative where it binds", "eV": {"r²SCAN+rVV10": -0.61, "HSE06-D3(BJ)": -0.69, "optB88-vdW": -0.64, "rev-vdW-DF2": -0.38, "ωB97M-V": -0.62, "r²SCAN+rVV10 in VASP": -0.62}, "agreement": "The slab's 5 methods with dispersion agree on the sign, and span 0.31 eV, or 51% of r²SCAN+rVV10's value."}, "held_by": "bonding of its O to the face's Al", "shortest_distances_Å": {"its O to the face's Al": 2.06}, "height_of_its_Mo_above_the_undisturbed_layer's_highest_heavy_atom_Å": -0.9, "bader_charge_of_the_bound_molecule_e": -0.05}, "reactions": [{"sort": "exchange of its Cl with the face's O–H", "equation": "O–H* + MoO₂Cl₂ → O–MoO₂Cl* + HCl"}, {"sort": "an attack across the Si–O bond that anchors the inhibitor", "equation": "O–[C₃H₉Si]* + MoO₂Cl₂ → O–MoOCl₂(O[C₃H₉Si])*", "outcome": "DFT converged a saddle, which in the learned potential leads from the whole precursor to the products. On the way in between the inhibitors, the potential found no hump that lay above both its own top of the reaction and a level 1.1 eV under the gas.", "values": [{"quantity": "energy of the saddle, from the layer and the gas apart", "eV": {"r²SCAN+rVV10": 0.83, "HSE06-D3(BJ)": 0.81, "optB88-vdW": 0.73, "rev-vdW-DF2": 0.93, "ωB97M-V": 0.86, "r²SCAN+rVV10 in VASP": 0.85}, "agreement": "The slab's 5 methods with dispersion agree on the sign, and span 0.20 eV, or 24% of r²SCAN+rVV10's value."}, {"quantity": "barrier, from the bound precursor to the saddle", "eV": {"r²SCAN+rVV10": 1.44, "HSE06-D3(BJ)": 1.5, "optB88-vdW": 1.37, "rev-vdW-DF2": 1.31, "ωB97M-V": 1.48, "r²SCAN+rVV10 in VASP": 1.46}, "agreement": "The slab's 5 methods with dispersion span 0.19 eV, or 13% of r²SCAN+rVV10's value."}, {"quantity": "reaction energy with all the products on the surface, from the layer and the gas apart", "eV": {"r²SCAN+rVV10": -0.52, "HSE06-D3(BJ)": -0.59, "optB88-vdW": -0.54, "rev-vdW-DF2": -0.34, "ωB97M-V": -0.47, "r²SCAN+rVV10 in VASP": -0.52}, "agreement": "The slab's 5 methods with dispersion agree on the sign, and span 0.25 eV, or 48% of r²SCAN+rVV10's value."}], "states": [{"state": "the reaction's top", "energy_eV": 0.83, "lengths_Å": {"Si109–O149": 1.94, "Mo148–O105": 2.03, "Si109–O105": 2.01}, "height_of_its_Mo_above_the_undisturbed_layer's_highest_heavy_atom_Å": -0.8, "other_changes_among_the_surface's_own_bonds": "O79–H106 formed, and O69–H106 and Al75–O79 parted", "bonded_neighbours_Å": {"O105": "Al75 1.80, Si109 2.01, Mo148 2.03", "Si109": "C118 1.86, C110 1.89, C114 1.90, O149 1.94, O105 2.01", "Mo148": "O150 1.68, O149 1.76, O105 2.03, Cl151 2.27, Cl152 2.38", "O149": "Mo148 1.76, Si109 1.94"}, "bader_charges_e": {"O105": -1.45, "Si109": 3.0, "Mo148": 2.58, "O149": -1.04}, "gap_eV": {"r²SCAN+rVV10": 1.26, "HSE06-D3(BJ)": 2.22}, "dipole_e_Å": -0.33}, {"state": "the products on the surface", "energy_eV": -0.52, "lengths_Å": {"Si109–O149": 1.69, "Mo148–O105": 1.79, "Si109–O105": 3.45}, "height_of_its_Mo_above_the_undisturbed_layer's_highest_heavy_atom_Å": -1.1, "other_changes_among_the_surface's_own_bonds": "O79–H106 formed, and O69–H106 parted", "bonded_neighbours_Å": {"O105": "Mo148 1.79, Al75 1.79", "Si109": "O149 1.69, C118 1.86, C114 1.86, C110 1.87", "Mo148": "O150 1.67, O105 1.79, O149 1.83, Cl151 2.31, Cl152 2.55", "O149": "Si109 1.69, Mo148 1.83"}, "bader_charges_e": {"O105": -1.18, "Si109": 3.02, "Mo148": 2.65, "O149": -1.27}, "gap_eV": {"r²SCAN+rVV10": 1.82, "HSE06-D3(BJ)": 2.81}, "dipole_e_Å": -0.25}]}], "rates": {"celsius": [250, 400, 550], "gas_pressure_Pa": 10, "log10_collisions_with_a_site_per_second": [4.2, 4.2, 4.1], "the_whole_molecule": {"vibrations": "estimated", "entropy_of_adsorption_J_per_mol_K_at_400_C_and_1_bar": -179, "desorption": {"log10_rate_constant_per_second": {"r²SCAN+rVV10": [12.8, "at once", "at once"], "rev-vdW-DF2": ["at once", "at once", "at once"], "optB88-vdW": [12.5, "at once", "at once"], "HSE06-D3(BJ)": [12.1, "at once", "at once"], "ωB97M-V": [12.7, "at once", "at once"]}}, "log10_share_of_sites_taken_if_it_did_not_react": {"r²SCAN+rVV10": [-8.6, -9.7, -10.3], "rev-vdW-DF2": [-10.7, -11.4, -11.7], "optB88-vdW": [-8.3, -9.4, -10.1], "HSE06-D3(BJ)": [-7.8, -9.1, -9.9], "ωB97M-V": [-8.5, -9.6, -10.3], "spread": [2.9, 2.3, 1.8]}}, "reactions": [{"equation": "O–H* + MoO₂Cl₂ → O–MoO₂Cl* + HCl"}, {"equation": "O–[C₃H₉Si]* + MoO₂Cl₂ → O–MoOCl₂(O[C₃H₉Si])*, where the inhibitor's group is in square brackets", "note": "By r²SCAN+rVV10 at 400 °C its product mostly falls back, so its rate rests on the assumed further step, and would be higher if that is quicker.", "vibrations": "estimated", "over_its_transition_state_from_the_bound_molecule": {"log10_prefactor_per_second_at_400_C": 13.2, "log10_rate_constant_per_second": {"r²SCAN+rVV10": [-1.2, 2.0, 4.1], "rev-vdW-DF2": [0.0, 3.0, 4.8], "optB88-vdW": [-0.5, 2.5, 4.5], "HSE06-D3(BJ)": [-1.7, 1.6, 3.7], "ωB97M-V": [-1.6, 1.7, 3.8], "spread": [1.7, 1.4, 1.1]}}, "log10_rate_per_site_per_second_if_it_were_the_only_reaction": {"r²SCAN+rVV10": [-10.0, -10.4, -10.9], "rev-vdW-DF2": [-11.3, -11.7, -12.0], "optB88-vdW": [-9.4, -10.2, -10.7], "HSE06-D3(BJ)": [-9.6, -9.8, -10.4], "ωB97M-V": [-10.3, -10.7, -11.2], "spread": [1.9, 1.9, 1.6]}}]}}, "on_the_layer_with_one_molecule_missing": {"the_layer_alone": {"room_above_the_roomiest_site_Å": 3.9, "gap_eV": {"r²SCAN+rVV10": 4.33, "HSE06-D3(BJ)": 5.24}, "band_edges_from_the_vacuum_eV": {"r²SCAN+rVV10": {"highest_filled": -6.54, "lowest_empty": -2.21}, "HSE06-D3(BJ)": {"highest_filled": -7.23, "lowest_empty": -1.99}}, "dipole_e_Å": -0.3}, "binding": {"value": {"quantity": "adsorption energy of the whole precursor, which is negative where it binds", "eV": {"r²SCAN+rVV10": -1.25, "HSE06-D3(BJ)": -1.26, "optB88-vdW": -1.2, "rev-vdW-DF2": -0.96, "ωB97M-V": -1.26, "r²SCAN+rVV10 in VASP": -1.27}, "agreement": "The slab's 5 methods with dispersion agree on the sign, and span 0.30 eV, or 24% of r²SCAN+rVV10's value."}, "held_by": "bonding of its O to the face's Al and bonding of its Mo to the face's O", "shortest_distances_Å": {"its Mo to the face's O": 2.24, "its O to the face's Al": 2.01}, "height_of_its_Mo_above_the_undisturbed_layer's_highest_heavy_atom_Å": -1.5, "bader_charge_of_the_bound_molecule_e": -0.21}, "reactions": [{"sort": "exchange of its Cl with the face's O–H", "equation": "O–H* + MoO₂Cl₂ → O–MoO₂Cl* + HCl", "outcome": "DFT converged a saddle, which in the learned potential leads from the whole precursor to the products. On the way in between the inhibitors, the potential found no hump that lay above both its own top of the reaction and a level 1.1 eV under the gas.", "values": [{"quantity": "energy of the saddle, from the layer and the gas apart", "eV": {"r²SCAN+rVV10": -0.07, "HSE06-D3(BJ)": -0.17, "optB88-vdW": -0.07, "rev-vdW-DF2": 0.12, "ωB97M-V": 0.04, "r²SCAN+rVV10 in VASP": -0.08}, "agreement": "The slab's 5 methods with dispersion disagree on the sign, and span 0.29 eV, about a value near zero."}, {"quantity": "barrier, from the bound precursor to the saddle", "eV": {"r²SCAN+rVV10": 1.18, "HSE06-D3(BJ)": 1.09, "optB88-vdW": 1.13, "rev-vdW-DF2": 1.08, "ωB97M-V": 1.3, "r²SCAN+rVV10 in VASP": 1.18}, "agreement": "The slab's 5 methods with dispersion span 0.22 eV, or 19% of r²SCAN+rVV10's value."}, {"quantity": "reaction energy with all the products on the surface, from the layer and the gas apart", "eV": {"r²SCAN+rVV10": -0.63, "HSE06-D3(BJ)": -0.85, "optB88-vdW": -0.72, "rev-vdW-DF2": -0.47, "ωB97M-V": -0.67, "r²SCAN+rVV10 in VASP": -0.65}, "agreement": "The slab's 5 methods with dispersion agree on the sign, and span 0.38 eV, or 60% of r²SCAN+rVV10's value."}, {"quantity": "reaction energy with its last product in the gas, from the layer and the gas apart", "eV": {"r²SCAN+rVV10": -0.24, "HSE06-D3(BJ)": -0.44, "optB88-vdW": -0.29, "rev-vdW-DF2": -0.12, "ωB97M-V": -0.31, "r²SCAN+rVV10 in VASP": -0.25}, "agreement": "The slab's 5 methods with dispersion agree on the sign, and span 0.32 eV, or 133% of r²SCAN+rVV10's value."}], "states": [{"state": "the reaction's top", "energy_eV": -0.07, "lengths_Å": {"H104–Cl139": 1.43, "Mo136–O103": 1.93, "O103–H104": 1.38, "Mo136–Cl139": 2.85}, "height_of_its_Mo_above_the_undisturbed_layer's_highest_heavy_atom_Å": -0.8, "bonded_neighbours_Å": {"O103": "Al84 1.78, Mo136 1.93", "H104": "Cl139 1.43", "Mo136": "O137 1.68, O138 1.69, O103 1.93, Cl140 2.27, Cl139 2.85", "Cl139": "H104 1.43, Mo136 2.85"}, "bader_charges_e": {"O103": -1.33, "H104": 0.49, "Mo136": 2.56, "Cl139": -0.53}, "gap_eV": {"r²SCAN+rVV10": 2.75, "HSE06-D3(BJ)": 3.78}, "dipole_e_Å": -0.72}, {"state": "the products on the surface", "energy_eV": -0.63, "lengths_Å": {"H104–Cl139": 1.29, "Mo136–O103": 1.82, "O103–H104": 5.83, "Mo136–Cl139": 5.35}, "height_of_its_Mo_above_the_undisturbed_layer's_highest_heavy_atom_Å": -1.1, "bonded_neighbours_Å": {"O103": "Al84 1.76, Mo136 1.82", "H104": "Cl139 1.29", "Mo136": "O138 1.69, O137 1.70, O103 1.82, Cl140 2.27", "Cl139": "H104 1.29"}, "bader_charges_e": {"O103": -1.27, "H104": 0.33, "Mo136": 2.58, "Cl139": -0.34}, "gap_eV": {"r²SCAN+rVV10": 3.2, "HSE06-D3(BJ)": 4.18}, "dipole_e_Å": -0.68}, {"state": "the surface without what leaves", "energy_eV": -0.24, "lengths_Å": {"Mo136–O103": 1.82}, "height_of_its_Mo_above_the_undisturbed_layer's_highest_heavy_atom_Å": -1.2, "bonded_neighbours_Å": {"O103": "Al84 1.76, Mo136 1.82", "Mo136": "O138 1.69, O137 1.69, O103 1.82, Cl140 2.28"}, "bader_charges_e": {"O103": -1.28, "Mo136": 2.58}, "gap_eV": {"r²SCAN+rVV10": 3.17, "HSE06-D3(BJ)": 4.15}, "dipole_e_Å": -0.72}], "positions_Å": {"the reaction's top": "Al84 7.93 10.82 15.67; O103 8.00 9.99 17.24; H104 8.06 8.67 17.65; Mo136 6.76 10.38 18.67; O137 5.25 10.00 18.04; O138 6.80 12.07 18.67; Cl139 7.74 7.70 18.65; Cl140 6.73 9.95 20.90"}}, {"sort": "an attack across the Si–O bond that anchors the inhibitor", "equation": "O–[C₃H₉Si]* + MoO₂Cl₂ → O–MoO₂Cl* + [C₃H₉Si]Cl", "outcome": "DFT converged a saddle, which in the learned potential leads from the whole precursor to the products. On the way in between the inhibitors, the potential found no hump that lay above both its own top of the reaction and a level 1.1 eV under the gas.", "values": [{"quantity": "energy of the saddle, from the layer and the gas apart", "eV": {"r²SCAN+rVV10": 0.14, "HSE06-D3(BJ)": 0.07, "optB88-vdW": 0.09, "rev-vdW-DF2": 0.27, "ωB97M-V": 0.17, "r²SCAN+rVV10 in VASP": 0.15}, "agreement": "The slab's 5 methods with dispersion agree on the sign, and span 0.20 eV, or 143% of r²SCAN+rVV10's value."}, {"quantity": "barrier, from the bound precursor to the saddle", "eV": {"r²SCAN+rVV10": 1.39, "HSE06-D3(BJ)": 1.33, "optB88-vdW": 1.29, "rev-vdW-DF2": 1.23, "ωB97M-V": 1.42, "r²SCAN+rVV10 in VASP": 1.41}, "agreement": "The slab's 5 methods with dispersion span 0.19 eV, or 14% of r²SCAN+rVV10's value."}, {"quantity": "reaction energy with all the products on the surface, from the layer and the gas apart", "eV": {"r²SCAN+rVV10": -0.77, "HSE06-D3(BJ)": -0.93, "optB88-vdW": -0.81, "rev-vdW-DF2": -0.62, "ωB97M-V": -0.8, "r²SCAN+rVV10 in VASP": -0.79}, "agreement": "The slab's 5 methods with dispersion agree on the sign, and span 0.31 eV, or 40% of r²SCAN+rVV10's value."}, {"quantity": "reaction energy with its last product in the gas, from the layer and the gas apart", "eV": {"r²SCAN+rVV10": -0.31, "HSE06-D3(BJ)": -0.33, "optB88-vdW": -0.15, "rev-vdW-DF2": -0.2, "ωB97M-V": -0.26, "r²SCAN+rVV10 in VASP": -0.32}, "agreement": "The slab's 5 methods with dispersion agree on the sign, and span 0.18 eV, or 58% of r²SCAN+rVV10's value."}], "states": [{"state": "the reaction's top", "energy_eV": 0.14, "lengths_Å": {"Si110–Cl139": 2.38, "Mo136–O106": 1.94, "Si110–O106": 2.08, "Mo136–Cl139": 2.56}, "height_of_its_Mo_above_the_undisturbed_layer's_highest_heavy_atom_Å": -1.3, "bonded_neighbours_Å": {"O106": "Al75 1.84, Mo136 1.94, Si110 2.08", "Si110": "C111 1.87, C119 1.87, C115 1.89, O106 2.08, Cl139 2.38", "Mo136": "O137 1.67, O138 1.75, O106 1.94, Cl140 2.33, Cl139 2.56", "Cl139": "Si110 2.38, Mo136 2.56"}, "bader_charges_e": {"O106": -1.38, "Si110": 2.91, "Mo136": 2.6, "Cl139": -0.66}, "gap_eV": {"r²SCAN+rVV10": 2.51, "HSE06-D3(BJ)": 3.55}, "dipole_e_Å": -0.43}, {"state": "the products on the surface", "energy_eV": -0.77, "lengths_Å": {"Si110–Cl139": 2.08, "Mo136–O106": 1.81, "Si110–O106": 3.83, "Mo136–Cl139": 3.85}, "height_of_its_Mo_above_the_undisturbed_layer's_highest_heavy_atom_Å": -1.4, "bonded_neighbours_Å": {"O106": "Mo136 1.81, Al75 1.83", "Si110": "C119 1.86, C115 1.86, C111 1.87, Cl139 2.08", "Mo136": "O137 1.67, O138 1.78, O106 1.81, Cl140 2.26", "Cl139": "Si110 2.08"}, "bader_charges_e": {"O106": -1.19, "Si110": 2.95, "Mo136": 2.61, "Cl139": -0.8}, "gap_eV": {"r²SCAN+rVV10": 2.93, "HSE06-D3(BJ)": 3.95}, "dipole_e_Å": -0.51}, {"state": "the surface without what leaves", "energy_eV": -0.31, "lengths_Å": {"Mo136–O106": 1.8}, "height_of_its_Mo_above_the_undisturbed_layer's_highest_heavy_atom_Å": -1.5, "bonded_neighbours_Å": {"O106": "Mo136 1.80, Al75 1.83", "Mo136": "O137 1.67, O138 1.78, O106 1.80, Cl140 2.27"}, "bader_charges_e": {"O106": -1.18, "Mo136": 2.62}, "gap_eV": {"r²SCAN+rVV10": 2.91, "HSE06-D3(BJ)": 3.93}, "dipole_e_Å": -0.52}]}], "rates": {"celsius": [250, 400, 550], "gas_pressure_Pa": 10, "log10_collisions_with_a_site_per_second": [4.2, 4.2, 4.1], "the_whole_molecule": {"vibrations": "estimated", "entropy_of_adsorption_J_per_mol_K_at_400_C_and_1_bar": -189, "desorption": {"log10_prefactor_per_second_at_400_C": 17.8, "arrhenius_activation_energy_eV_at_400_C": {"r²SCAN+rVV10": 1.24, "rev-vdW-DF2": 0.95, "optB88-vdW": 1.19, "HSE06-D3(BJ)": 1.25, "ωB97M-V": 1.25}, "log10_rate_constant_per_second": {"r²SCAN+rVV10": [5.8, 8.5, 10.2], "rev-vdW-DF2": [8.6, 10.7, 12.0], "optB88-vdW": [6.3, 8.9, 10.5], "HSE06-D3(BJ)": [5.7, 8.4, 10.1], "ωB97M-V": [5.7, 8.4, 10.1], "spread": [2.9, 2.3, 1.9]}}, "log10_share_of_sites_taken_if_it_did_not_react": {"r²SCAN+rVV10": [-1.6, -4.4, -6.1], "rev-vdW-DF2": [-4.4, -6.5, -7.9], "optB88-vdW": [-2.1, -4.7, -6.4], "HSE06-D3(BJ)": [-1.5, -4.3, -6.0], "ωB97M-V": [-1.5, -4.3, -6.0], "spread": [2.9, 2.2, 1.9]}}, "reactions": [{"equation": "O–H* + MoO₂Cl₂ → O–MoO₂Cl* + HCl", "vibrations": "calculated and estimated", "over_its_transition_state_from_the_bound_molecule": {"log10_prefactor_per_second_at_400_C": 13.2, "arrhenius_activation_energy_eV_at_400_C": {"r²SCAN+rVV10": 1.18, "rev-vdW-DF2": 1.08, "optB88-vdW": 1.13, "HSE06-D3(BJ)": 1.09, "ωB97M-V": 1.31}, "log10_rate_constant_per_second": {"r²SCAN+rVV10": [1.8, 4.4, 6.0], "rev-vdW-DF2": [2.8, 5.1, 6.6], "optB88-vdW": [2.3, 4.7, 6.3], "HSE06-D3(BJ)": [2.7, 5.0, 6.5], "ωB97M-V": [0.7, 3.4, 5.2], "spread": [2.1, 1.7, 1.4]}}, "log10_reverse_rate_constant_per_second": {"r²SCAN+rVV10": [7.4, 8.7, 9.5], "rev-vdW-DF2": [7.1, 8.5, 9.3], "optB88-vdW": [6.5, 8.0, 8.9], "HSE06-D3(BJ)": [6.3, 7.8, 8.8], "ωB97M-V": [5.9, 7.5, 8.5], "spread": [1.5, 1.2, 1.0]}, "desorption_of_its_by_product": {"log10_prefactor_per_second_at_400_C": 15.6, "arrhenius_activation_energy_eV_at_400_C": {"r²SCAN+rVV10": 0.37, "rev-vdW-DF2": 0.33, "optB88-vdW": 0.41, "HSE06-D3(BJ)": 0.39, "ωB97M-V": 0.34}, "log10_rate_constant_per_second": {"r²SCAN+rVV10": [12.0, 12.8, "at once"], "rev-vdW-DF2": [12.4, 13.1, "at once"], "optB88-vdW": [11.6, 12.5, 13.1], "HSE06-D3(BJ)": [11.9, 12.7, 13.2], "ωB97M-V": [12.3, 13.0, "at once"], "spread": [0.8, 0.6, null]}}, "log10_chance_that_a_colliding_molecule_reacts_before_it_leaves": {"r²SCAN+rVV10": [-4.0, -4.2, -4.2], "rev-vdW-DF2": [-5.8, -5.6, -5.4], "optB88-vdW": [-4.0, -4.1, -4.2], "HSE06-D3(BJ)": [-3.0, -3.4, -3.6], "ωB97M-V": [-5.1, -5.0, -4.9], "spread": [2.8, 2.2, 1.8]}, "log10_rate_per_site_per_second_if_it_were_the_only_reaction": {"r²SCAN+rVV10": [0.2, 0.0, -0.1], "rev-vdW-DF2": [-1.6, -1.4, -1.2], "optB88-vdW": [0.2, 0.0, -0.1], "HSE06-D3(BJ)": [1.2, 0.8, 0.5], "ωB97M-V": [-0.9, -0.8, -0.8], "spread": [2.8, 2.2, 1.7]}}, {"equation": "O–[C₃H₉Si]* + MoO₂Cl₂ → O–MoO₂Cl* + [C₃H₉Si]Cl, where the inhibitor's group is in square brackets", "vibrations": "calculated and estimated", "over_its_transition_state_from_the_bound_molecule": {"log10_prefactor_per_second_at_400_C": 12.2, "log10_rate_constant_per_second": {"r²SCAN+rVV10": [-2.4, 0.8, 2.9], "rev-vdW-DF2": [-0.9, 2.0, 3.9], "optB88-vdW": [-1.5, 1.6, 3.5], "HSE06-D3(BJ)": [-1.8, 1.3, 3.3], "ωB97M-V": [-2.7, 0.6, 2.7], "spread": [1.8, 1.4, 1.2]}}, "log10_rate_per_site_per_second_if_it_were_the_only_reaction": {"r²SCAN+rVV10": [-4.1, -3.5, -3.2], "rev-vdW-DF2": [-5.3, -4.5, -4.0], "optB88-vdW": [-3.5, -3.2, -2.9], "HSE06-D3(BJ)": [-3.3, -3.0, -2.7], "ωB97M-V": [-4.3, -3.7, -3.3], "spread": [2.0, 1.5, 1.3]}}]}}, "run_times": ["annealing of the layer with the learned potential PET-MAD and D3(BJ), 2 runs (135 to 147 atoms): 408 to 426 s each on 16 vCPUs (Intel Xeon).", "search for the precursor's poses on the layer with the learned potential PET-MAD and D3(BJ), 2 runs (140 to 152 atoms): 718 to 768 s each on 16 vCPUs (AMD EPYC).", "search for the precursor's reaction in the layer with the learned potential PET-MAD and D3(BJ), 4 runs (140 to 152 atoms): 1,924 to 2,692 s each on 16 vCPUs (AMD EPYC, Intel Xeon).", "r²SCAN+rVV10 relaxation of a molecule in our DFT code, with the learned potential PET-MAD choosing the steps, 3 runs (2 to 14 atoms): 15 to 28 s each on 8 vCPUs (AMD EPYC).", "r²SCAN+rVV10 single point of a molecule in our DFT code, with a search for lower electronic states, 3 runs (2 to 14 atoms): 16 to 35 s each on 8 vCPUs (AMD EPYC).", "r²SCAN+rVV10 relaxation in our DFT code, with the learned potential PET-MAD choosing the steps, 20 runs (126 to 152 atoms): 22 to 214 s each on 16 vCPUs (AMD EPYC, Intel Xeon).", "anneals by molecular dynamics, and relaxations with a learned potential, and not DFT, 7 runs (140 to 152 atoms): 106 to 158 s each on one shared H100.", "r²SCAN+rVV10 single point in our DFT code, with a search for lower electronic states, 14 runs (126 to 152 atoms): 46 to 325 s each on 16 vCPUs (AMD EPYC, Intel Xeon).", "r²SCAN+rVV10 held relaxation in our DFT code, with the learned potential PET-MAD choosing the steps, 2 runs (152 atoms): 66 to 211 s each on 16 vCPUs (AMD EPYC, Intel Xeon).", "r²SCAN+rVV10 search for a saddle in our DFT code, with the learned potential PET-MAD choosing the steps, 3 runs (140 to 152 atoms): 70 to 263 s each on 16 vCPUs (AMD EPYC, Intel Xeon).", "rev-vdW-DF2 single point in our DFT code, with a search for lower electronic states, 2 runs (135 to 147 atoms): 31 to 122 s each on 16 vCPUs (AMD EPYC, Intel Xeon).", "optB88-vdW single point in our DFT code, with a search for lower electronic states, 2 runs (135 to 147 atoms): 45 to 81 s each on 16 vCPUs (AMD EPYC, Intel Xeon).", "HSE06-D3(BJ) single point in our DFT code, with a search for lower electronic states, 2 runs (135 to 147 atoms): 13 to 14 s each on one H100.", "ωB97M-V single point in our DFT code, with a search for lower electronic states, 2 runs (135 to 147 atoms): 21 to 23 s each on one H100.", "rev-vdW-DF2 single point of a molecule in our DFT code, with a search for lower electronic states, 3 runs (2 to 14 atoms): 15 to 25 s each on 8 vCPUs (AMD EPYC).", "optB88-vdW single point of a molecule in our DFT code, with a search for lower electronic states, 3 runs (2 to 14 atoms): 11 to 81 s each on 8 vCPUs (AMD EPYC, Intel Xeon).", "HSE06-D3(BJ) single point of a molecule in our DFT code, with a search for lower electronic states, 3 runs (2 to 14 atoms): 14 to 33 s each on 8 vCPUs (AMD EPYC).", "ωB97M-V single point of a molecule in our DFT code, with a search for lower electronic states, 3 runs (2 to 14 atoms): 35 to 78 s each on 8 vCPUs (AMD EPYC).", "rev-vdW-DF2 single points on 5 structures in our DFT code, with a search for lower electronic states (152 atoms): 231 s on 16 vCPUs (AMD EPYC).", "optB88-vdW single points on 5 structures in our DFT code, with a search for lower electronic states (152 atoms): 194 s on 16 vCPUs (AMD EPYC).", "HSE06-D3(BJ) single points on 5 structures in our DFT code, with a search for lower electronic states (152 atoms): 67 s on one H100.", "ωB97M-V single points on 5 structures in our DFT code, with a search for lower electronic states (152 atoms): 119 s on one H100.", "rev-vdW-DF2 single points on 7 structures in our DFT code, with a search for lower electronic states (140 atoms): 815 s on 16 vCPUs (Intel Xeon).", "optB88-vdW single points on 7 structures in our DFT code, with a search for lower electronic states (140 atoms): 981 s on 16 vCPUs (Intel Xeon).", "HSE06-D3(BJ) single points on 7 structures in our DFT code, with a search for lower electronic states (140 atoms): 90 s on one H100.", "ωB97M-V single points on 7 structures in our DFT code, with a search for lower electronic states (140 atoms): 206 s on one H100.", "r²SCAN+rVV10 force constants by finite differences in our DFT code, 4 runs (135 to 140 atoms): 446 to 1,203 s each on 16 vCPUs (AMD EPYC, Intel Xeon).", "r²SCAN+rVV10 force constants by finite differences in our DFT code (5 atoms): 143 s on 8 vCPUs (AMD EPYC)."]}